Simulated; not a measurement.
{"formula": "Zr2V3Fe", "space_group": "P6_3/mmc", "property": "electric field gradients and quadrupole couplings", "method": {"name": "r²SCAN", "program": "dft", "known_error": "In our tests on 74 crystals, none a known magnet or with a U, 83 quadrupole couplings lay typically 10% from the measured ones, but small ones can be far off, and in four salts with nearly degenerate d orbitals Fe's Mössbauer splittings were mostly 1.6 to 3 times too large."}, "notes": ["The gradients are for atoms at rest. Vzz is the tensor's principal value of largest size. A coupling is the size of eQVzz/h, for the isotope's tabulated quadrupole moment Q (Stone, IAEA, INDC(NDS)-0833, 2021).", "The remaining notes are on the crystal's structure and ground state.", "r²SCAN puts the magnetic metals Cr, Fe and Co too low in energy beside many of their compounds, so one that has been made can seem unstable, most of all where that element is among its competing phases.", "r²SCAN can give a metal moments that are too large, or that the real one lacks, and can choose the wrong order."], "caution": "Some of these results are doubtful; see the notes after them.", "structure": {"cell": {"a": 5.287, "c": 8.059}, "sites": [["Zr", "4f", "1/3", "2/3", 0.0579], ["V", "6h", 0.8323, 0.6646, 0.25], ["Fe", "2a", 0, 0, 0]], "relaxed_in": "r²SCAN", "starting_structure": "a guess, made by putting other elements into another crystal's structure, and relaxing or resizing it with learned potentials"}, "values": {"sites": {"Zr": {"Vzz_1e21_V_per_m2": 3.88, "asymmetry": 0.02, "isotope": "91Zr", "quadrupole_coupling_size_MHz": 16.5, "highest_NQR_line_MHz": 4.95}, "V": {"Vzz_1e21_V_per_m2": -1.64, "asymmetry": 0.21, "Vzz_axis": "at right angles to c", "isotope": "51V", "quadrupole_coupling_size_MHz": 2.07, "highest_NQR_line_MHz": 0.441}, "Fe": {"Vzz_1e21_V_per_m2": -0.45, "asymmetry": 0.76}}}, "ground_state": {"method": "r²SCAN", "program": "dft", "energy_above_hull_meV_per_atom": 7, "magnetic_order": "antiferromagnetic"}, "notes_on_the_results": {"notes": ["By Löwdin's projections, V's d orbitals hold 3.96 electrons, and dxy + dx²−y² − (dxz + dyz)/2 − dz² is −0.10, with z along the axis of Vzz. These counts move charge from anions to cations, so they compare only between sites with like neighbours, and to about 0.03 electron. A positive imbalance makes Vzz more positive, but uneven p orbitals, which aren't counted, often outweigh it.", "At Zr and Fe, a coarser mesh of k-points may change the gradient by up to a quarter, or by 0.04 × 10²¹ V/m² where it is small.", "The gradients are those of the magnetic state, whose order, uneven filling of the orbitals or slight distortion can give a site a gradient or an asymmetry that the structure's symmetry forbids. Where it makes a site's atoms differ, the largest is given. Vzz runs from −1.64 to −1.25 at V. An NQR line leaves out the hyperfine field of that order, which would split it.", "The remaining notes are on the crystal's structure and ground state.", "In its magnetic order, a distortion strains the crystal by up to 0.3%, which is averaged out in the structure that is given."]}, "run_times": {"this_property": ["r²SCAN single point with electric field gradients, 2 runs (24 atoms, spin-polarised): 70 s (224 k-points) and 1.8 min (480 k-points) on 16 vCPUs (AMD EPYC).", "r²SCAN single point (24 atoms, 300 k-points, spin-polarised): 1.9 min on 16 vCPUs (AMD EPYC).", "Together these used 77 vCPU-minutes."]}}